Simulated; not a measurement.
{"series": "GaN with 2 Be on cation sites and 2 X on cation sites, in a cell of 48 formula units, stress-free", "what_changes": "the element X", "about": "These values are gathered from the members' own records, and the series may have further members that aren't given here. A pair of members is compared in the methods that have both. The methods disagree on it if two put it in opposite orders, each by more than any stated margin, and it's otherwise too close to tell if one is within that margin. Signs are counted likewise. A percentage is null where the mean size is within the margin. Agreement between methods doesn't show that they're right.", "quantities": [{"quantity": "the rock salt phase's energy over the wurtzite phase's, in meV per formula unit", "methods_and_checks": ["DFT, from structures that the learned potential PET-MAD proposed. Each semilocal functional has its own relaxations, and any other method is a single point on those of r²SCAN+rVV10. Rock salt's cations are always quasi-random. The nearest checks against measurements follow, for r²SCAN+rVV10. The dopant's share past which rock salt is lower than wurtzite, against where it first appears in films: 33% off on 4 values (mark 25%). This missed our marks. It's 49% against 35 to 40% in AlScN, 37% against 58% in ZnMgO, and 19% against 30% in AlCrN."], "members": [{"member": "Ti", "r²SCAN+rVV10": 823.5, "r²SCAN": 875.2, "PBEsol": 790.6, "LDA": 806.7, "HSE06": 882.5}, {"member": "Zr", "r²SCAN+rVV10": 804.4, "r²SCAN": 855.7, "PBEsol": 770.0, "LDA": 786.5, "HSE06": 860.4}, {"member": "Hf", "r²SCAN+rVV10": 805.6, "r²SCAN": 857.2, "PBEsol": 772.9, "LDA": 790.2, "HSE06": 861.3}, {"member": "Si", "r²SCAN+rVV10": 900.3, "r²SCAN": 951.0, "PBEsol": 857.0, "LDA": 876.6, "HSE06": 953.6}, {"member": "Ge", "r²SCAN+rVV10": 889.5, "r²SCAN": 940.6, "PBEsol": 851.3, "LDA": 871.2, "HSE06": 947.7}, {"member": "Sn", "r²SCAN+rVV10": 857.3, "r²SCAN": 908.5, "PBEsol": 825.4, "LDA": 844.9, "HSE06": 917.0}], "agreement": {"margin": 2.0, "all methods": {"on_each_member's_sign": {"agree": 6, "disagree": 0}, "on_each_pair's_order": {"agree": 14, "disagree": 0, "too_close_to_tell": 1}}, "r²SCAN against r²SCAN+rVV10": {"on_each_member's_sign": {"agree": 6, "disagree": 0}, "on_each_pair's_order": {"agree": 14, "disagree": 0, "too_close_to_tell": 1}, "mean_difference": 51.3, "mean_absolute_difference_as_percent_of_the_mean_size": 6.1, "mean_absolute_difference_in_changes_between_members_as_percent_of_their_mean_size": 0.9}, "PBEsol against r²SCAN+rVV10": {"on_each_member's_sign": {"agree": 6, "disagree": 0}, "on_each_pair's_order": {"agree": 14, "disagree": 0, "too_close_to_tell": 1}, "mean_difference": -35.6, "mean_absolute_difference_as_percent_of_the_mean_size": 4.2, "mean_absolute_difference_in_changes_between_members_as_percent_of_their_mean_size": 9.8}, "LDA against r²SCAN+rVV10": {"on_each_member's_sign": {"agree": 6, "disagree": 0}, "on_each_pair's_order": {"agree": 14, "disagree": 0, "too_close_to_tell": 1}, "mean_difference": -17.4, "mean_absolute_difference_as_percent_of_the_mean_size": 2.1, "mean_absolute_difference_in_changes_between_members_as_percent_of_their_mean_size": 8.7}, "HSE06 against r²SCAN+rVV10": {"on_each_member's_sign": {"agree": 6, "disagree": 0}, "on_each_pair's_order": {"agree": 14, "disagree": 0, "too_close_to_tell": 1}, "mean_difference": 57.0, "mean_absolute_difference_as_percent_of_the_mean_size": 6.7, "mean_absolute_difference_in_changes_between_members_as_percent_of_their_mean_size": 5.8}}}, {"quantity": "the wurtzite phase's gap, in eV", "methods_and_checks": ["DFT, from structures that the learned potential PET-MAD proposed. Each semilocal functional has its own relaxations, and any other method is a single point on those of r²SCAN+rVV10. The gap counts a defect's level. The nearest checks against measurements follow. The HSE06 gap, against AlScN, AlBN, AlYN and ZnMgO films: 12% off on 13 values (mark 10%); the changes are 39% off; 7 of 8 go the right way. This missed our marks."], "members": [{"member": "Ti", "r²SCAN+rVV10": 2.54, "r²SCAN": 2.54, "PBEsol": 2.06, "LDA": 2.29, "HSE06": 3.41}, {"member": "Zr", "r²SCAN+rVV10": 2.44, "r²SCAN": 2.44, "PBEsol": 1.97, "LDA": 2.19, "HSE06": 3.31}, {"member": "Hf", "r²SCAN+rVV10": 2.43, "r²SCAN": 2.43, "PBEsol": 1.96, "LDA": 2.18, "HSE06": 3.3}, {"member": "Si", "r²SCAN+rVV10": 2.46, "r²SCAN": 2.46, "PBEsol": 1.98, "LDA": 2.21, "HSE06": 3.36}, {"member": "Ge", "r²SCAN+rVV10": 2.34, "r²SCAN": 2.34, "PBEsol": 1.86, "LDA": 2.09, "HSE06": 3.23}, {"member": "Sn", "r²SCAN+rVV10": 2.15, "r²SCAN": 2.15, "PBEsol": 1.69, "LDA": 1.89, "HSE06": 3.03}], "agreement": {"margin": 0.03, "all methods": {"on_each_member's_sign": {"agree": 6, "disagree": 0}, "on_each_pair's_order": {"agree": 12, "disagree": 0, "too_close_to_tell": 3}}, "r²SCAN against r²SCAN+rVV10": {"on_each_member's_sign": {"agree": 6, "disagree": 0}, "on_each_pair's_order": {"agree": 12, "disagree": 0, "too_close_to_tell": 3}, "mean_difference": 0.0, "mean_absolute_difference_as_percent_of_the_mean_size": 0.0, "mean_absolute_difference_in_changes_between_members_as_percent_of_their_mean_size": 0.0}, "PBEsol against r²SCAN+rVV10": {"on_each_member's_sign": {"agree": 6, "disagree": 0}, "on_each_pair's_order": {"agree": 12, "disagree": 0, "too_close_to_tell": 3}, "mean_difference": -0.473, "mean_absolute_difference_as_percent_of_the_mean_size": 19.8, "mean_absolute_difference_in_changes_between_members_as_percent_of_their_mean_size": 6.0}, "LDA against r²SCAN+rVV10": {"on_each_member's_sign": {"agree": 6, "disagree": 0}, "on_each_pair's_order": {"agree": 12, "disagree": 0, "too_close_to_tell": 3}, "mean_difference": -0.252, "mean_absolute_difference_as_percent_of_the_mean_size": 10.5, "mean_absolute_difference_in_changes_between_members_as_percent_of_their_mean_size": 2.2}, "HSE06 against r²SCAN+rVV10": {"on_each_member's_sign": {"agree": 6, "disagree": 0}, "on_each_pair's_order": {"agree": 12, "disagree": 0, "too_close_to_tell": 3}, "mean_difference": 0.88, "mean_absolute_difference_as_percent_of_the_mean_size": 36.8, "mean_absolute_difference_in_changes_between_members_as_percent_of_their_mean_size": 9.5}}}, {"quantity": "the barrier to uniform reversal by the layered hexagonal structure, in meV per formula unit", "methods_and_checks": ["DFT, from structures that the learned potential PET-MAD proposed. Each semilocal functional has its own relaxations, and any other method is a single point on those of r²SCAN+rVV10. A barrier is its top over the starting state, so it leaves out the larger climb from any lower structure on the way. Barriers have no measured values. The nearest checks against measurements follow, for r²SCAN+rVV10. The steepest slope of a uniform reversal's energy against its polarisation, in stress-free cells, against alloy films' coercive fields: 4.0 times as large on 9 values (mark 50%). This missed our marks. In clamped AlScN it's 6 times. Films switch by nuclei and moving walls. That slope's relative changes, against those of coercive fields: the changes are 39% off; 12 of 14 go the right way. This met our marks."], "members": [{"member": "Ti", "r²SCAN+rVV10": 435.5, "r²SCAN": 440.3, "PBEsol": 413.7, "LDA": 429.6, "HSE06": 435.8}, {"member": "Zr", "r²SCAN+rVV10": 429.2, "r²SCAN": 433.7, "PBEsol": 407.4, "LDA": 423.6, "HSE06": 427.7}, {"member": "Hf", "r²SCAN+rVV10": 431.5, "r²SCAN": 436.2, "PBEsol": 410.4, "LDA": 426.7, "HSE06": 430.2}, {"member": "Si", "r²SCAN+rVV10": 484.6, "r²SCAN": 488.8, "PBEsol": 459.7, "LDA": 477.8, "HSE06": 483.3}, {"member": "Ge", "r²SCAN+rVV10": 479.9, "r²SCAN": 483.9, "PBEsol": 457.0, "LDA": 475.4, "HSE06": 478.7}, {"member": "Sn", "r²SCAN+rVV10": 465.3, "r²SCAN": 469.0, "PBEsol": 444.9, "LDA": 463.0, "HSE06": 464.2}], "agreement": {"margin": 2.0, "all methods": {"on_each_member's_sign": {"agree": 6, "disagree": 0}, "on_each_pair's_order": {"agree": 15, "disagree": 0}}, "r²SCAN against r²SCAN+rVV10": {"on_each_member's_sign": {"agree": 6, "disagree": 0}, "on_each_pair's_order": {"agree": 15, "disagree": 0}, "mean_difference": 4.32, "mean_absolute_difference_as_percent_of_the_mean_size": 1.0, "mean_absolute_difference_in_changes_between_members_as_percent_of_their_mean_size": 1.7}, "PBEsol against r²SCAN+rVV10": {"on_each_member's_sign": {"agree": 6, "disagree": 0}, "on_each_pair's_order": {"agree": 15, "disagree": 0}, "mean_difference": -22.2, "mean_absolute_difference_as_percent_of_the_mean_size": 4.9, "mean_absolute_difference_in_changes_between_members_as_percent_of_their_mean_size": 6.2}, "LDA against r²SCAN+rVV10": {"on_each_member's_sign": {"agree": 6, "disagree": 0}, "on_each_pair's_order": {"agree": 15, "disagree": 0}, "mean_difference": -4.98, "mean_absolute_difference_as_percent_of_the_mean_size": 1.1, "mean_absolute_difference_in_changes_between_members_as_percent_of_their_mean_size": 6.1}, "HSE06 against r²SCAN+rVV10": {"on_each_member's_sign": {"agree": 6, "disagree": 0}, "on_each_pair's_order": {"agree": 15, "disagree": 0}, "mean_difference": -1.02, "mean_absolute_difference_as_percent_of_the_mean_size": 0.2, "mean_absolute_difference_in_changes_between_members_as_percent_of_their_mean_size": 2.1}}}, {"quantity": "the barrier on the lowest free path found, in meV per formula unit", "methods_and_checks": ["DFT, from structures that the learned potential PET-MAD proposed. Each semilocal functional has its own relaxations, and any other method is a single point on those of r²SCAN+rVV10. A barrier is its top over the starting state, so it leaves out the larger climb from any lower structure on the way. On a free path the rows of atoms needn't reverse in step, so its barrier depends on the cell's size. The main method is r²SCAN+rVV10. The other methods have only the saddle that is highest in the main one. Barriers have no measured values. The nearest checks against measurements follow, for r²SCAN+rVV10. The steepest slope of a uniform reversal's energy against its polarisation, in stress-free cells, against alloy films' coercive fields: 4.0 times as large on 9 values (mark 50%). This missed our marks. In clamped AlScN it's 6 times. Films switch by nuclei and moving walls. That slope's relative changes, against those of coercive fields: the changes are 39% off; 12 of 14 go the right way. This met our marks."], "members": [{"member": "Ti", "r²SCAN+rVV10": 113.9, "r²SCAN": 108.1, "PBEsol": 106.8, "LDA": 113.8, "HSE06": 104.6}, {"member": "Zr", "r²SCAN+rVV10": 113.4, "r²SCAN": 107.4, "PBEsol": 106.6, "LDA": 113.7, "HSE06": 103.8}, {"member": "Hf", "r²SCAN+rVV10": 114.6, "r²SCAN": 108.5, "PBEsol": 107.7, "LDA": 114.9, "HSE06": 104.7}, {"member": "Si", "r²SCAN+rVV10": 117.8, "r²SCAN": 111.7, "PBEsol": 111.0, "LDA": 118.7, "HSE06": 108.2}, {"member": "Ge", "r²SCAN+rVV10": 118.7, "r²SCAN": 112.7, "PBEsol": 110.7, "LDA": 118.3, "HSE06": 109.6}, {"member": "Sn", "r²SCAN+rVV10": 115.5, "r²SCAN": 109.5, "PBEsol": 108.6, "LDA": 116.1, "HSE06": 106.3}], "agreement": {"margin": 2.0, "all methods": {"on_each_member's_sign": {"agree": 6, "disagree": 0}, "on_each_pair's_order": {"agree": 7, "disagree": 0, "too_close_to_tell": 8}}, "r²SCAN against r²SCAN+rVV10": {"on_each_member's_sign": {"agree": 6, "disagree": 0}, "on_each_pair's_order": {"agree": 9, "disagree": 0, "too_close_to_tell": 6}, "mean_difference": -6.0, "mean_absolute_difference_as_percent_of_the_mean_size": 5.2, "mean_absolute_difference_in_changes_between_members_as_percent_of_their_mean_size": 4.6}, "PBEsol against r²SCAN+rVV10": {"on_each_member's_sign": {"agree": 6, "disagree": 0}, "on_each_pair's_order": {"agree": 8, "disagree": 0, "too_close_to_tell": 7}, "mean_difference": -7.08, "mean_absolute_difference_as_percent_of_the_mean_size": 6.1, "mean_absolute_difference_in_changes_between_members_as_percent_of_their_mean_size": 17.6}, "LDA against r²SCAN+rVV10": {"on_each_member's_sign": {"agree": 6, "disagree": 0}, "on_each_pair's_order": {"agree": 9, "disagree": 0, "too_close_to_tell": 6}, "mean_difference": 0.267, "mean_absolute_difference_as_percent_of_the_mean_size": 0.4, "mean_absolute_difference_in_changes_between_members_as_percent_of_their_mean_size": 22.0}, "HSE06 against r²SCAN+rVV10": {"on_each_member's_sign": {"agree": 6, "disagree": 0}, "on_each_pair's_order": {"agree": 8, "disagree": 0, "too_close_to_tell": 7}, "mean_difference": -9.45, "mean_absolute_difference_as_percent_of_the_mean_size": 8.2, "mean_absolute_difference_in_changes_between_members_as_percent_of_their_mean_size": 14.1}}}, {"quantity": "the polarisation that reverses by the layered hexagonal structure, in μC/cm²", "methods_and_checks": ["DFT, from structures that the learned potential PET-MAD proposed. Each semilocal functional has its own relaxations, and any other method is a single point on those of r²SCAN+rVV10. The nearest checks against measurements follow, for r²SCAN+rVV10. The polarisation, against the remanent one of AlScN, AlBN, AlYN, AlGdN, GaScN and ZnMgO films: 7% off on 15 values (mark 10%); the changes are 37% off; 6 of 6 go the right way. This met our marks."], "members": [{"member": "Ti", "r²SCAN+rVV10": 134.5, "r²SCAN": 133.8, "PBEsol": 134.2, "LDA": 136.9}, {"member": "Zr", "r²SCAN+rVV10": 132.8, "r²SCAN": 132.2, "PBEsol": 132.5, "LDA": 135.2}, {"member": "Hf", "r²SCAN+rVV10": 133.1, "r²SCAN": 132.5, "PBEsol": 132.8, "LDA": 135.5}, {"member": "Si", "r²SCAN+rVV10": 136.1, "r²SCAN": 135.4, "PBEsol": 135.7, "LDA": 138.5}, {"member": "Ge", "r²SCAN+rVV10": 135.5, "r²SCAN": 134.8, "PBEsol": 135.1, "LDA": 137.9}, {"member": "Sn", "r²SCAN+rVV10": 134.1, "r²SCAN": 133.5, "PBEsol": 133.8, "LDA": 136.5}], "agreement": {"margin": 0.3, "all methods": {"on_each_member's_sign": {"agree": 6, "disagree": 0}, "on_each_pair's_order": {"agree": 13, "disagree": 0, "too_close_to_tell": 2}}, "r²SCAN against r²SCAN+rVV10": {"on_each_member's_sign": {"agree": 6, "disagree": 0}, "on_each_pair's_order": {"agree": 13, "disagree": 0, "too_close_to_tell": 2}, "mean_difference": -0.65, "mean_absolute_difference_as_percent_of_the_mean_size": 0.5, "mean_absolute_difference_in_changes_between_members_as_percent_of_their_mean_size": 3.7}, "PBEsol against r²SCAN+rVV10": {"on_each_member's_sign": {"agree": 6, "disagree": 0}, "on_each_pair's_order": {"agree": 14, "disagree": 0, "too_close_to_tell": 1}, "mean_difference": -0.333, "mean_absolute_difference_as_percent_of_the_mean_size": 0.2, "mean_absolute_difference_in_changes_between_members_as_percent_of_their_mean_size": 3.3}, "LDA against r²SCAN+rVV10": {"on_each_member's_sign": {"agree": 6, "disagree": 0}, "on_each_pair's_order": {"agree": 14, "disagree": 0, "too_close_to_tell": 1}, "mean_difference": 2.4, "mean_absolute_difference_as_percent_of_the_mean_size": 1.8, "mean_absolute_difference_in_changes_between_members_as_percent_of_their_mean_size": 0.0}}}]}